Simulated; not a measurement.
{"formula": "DyVO4", "space_group": "I4_1/amd", "property": "relaxed structure and ground state", "method": {"name": "r²SCAN0", "program": "our DFT code", "in_general": "The crystal is relaxed with density functional theory in our DFT code, a plane-wave PAW code, using r²SCAN0, a hybrid of r²SCAN with a quarter of exact exchange, with spin. DFT starts from a learned potential's guess (PET-MAD or PET-OMat) where that lies near the starting structure, and from the starting structure too where the guess goes far. A few collinear magnetic orders are tried wherever a moment survives, and the relaxation keeps the starting symmetry unless such an order lowers it. All this is at 0 K, for perfectly ordered crystals, without zero-point energy, spin–orbit coupling, a Hubbard U or long-range dispersion forces. Here r²SCAN relaxes each crystal first and searches its magnetic orders. r²SCAN0 then relaxes it again on a coarser k-mesh, and its energy is corrected to the usual mesh by the change that r²SCAN shows between the two. In HSE06, where we tested it, that leaves an error of about 2 meV per atom in an insulator, and up to 20 in a metal. Where both functionals give a crystal no moments and a gap of over 0.15 eV, and r²SCAN shows that the coarser mesh displaces its structure, that is corrected in the same way.", "caveats": ["Holding 4f in the core can leave false steps in formation energy against La and Lu, which keep it in the valence. We haven't measured them in r²SCAN0. A frozen 4f shell overstates the lanthanides' contraction. In our r²SCAN tests against measured cells, insulators' volumes were typically 2% too large with Pr or Nd and 1 to 2% too small with Dy to Tm, against 0.5% too large with Y, La or Lu.", "Our PAW files hold the 4f electrons of Dy in the core, as those of a trivalent ion, so its 4f moments and levels are left out unless a method treats that shell by name."]}, "notes": ["Dy is calculated as trivalent, with its 4f electrons held in the core, so their moment and levels are left out. Its PAW file is pslibrary's, regenerated by Quantum ESPRESSO 7.5's atomic code with an added f projector that was set by agreement with VASP.", "Holding 4f in the core can leave false steps in formation energy against La and Lu, which keep it in the valence. We haven't measured them in r²SCAN0. A frozen 4f shell overstates the lanthanides' contraction. In our r²SCAN tests against measured cells, insulators' volumes were typically 2% too large with Pr or Nd and 1 to 2% too small with Dy to Tm, against 0.5% too large with Y, La or Lu."], "structure": {"origin_choice": 2, "cell": {"a": 7.083, "c": 6.24}, "sites": [["Dy", "4a", 0, 0.75, 0.125], ["V", "4b", 0, 0.25, 0.375], ["O", "16h", 0, 0.0669, 0.2018]], "relaxed_in": "r²SCAN0", "starting_structure": "a measured one from the Crystallography Open Database", "before_relaxation": {"space_group": "I4_1/amd", "origin_choice": 2, "cell": {"a": 7.143, "c": 6.313}, "sites": [["Dy", "4a", 0, 0.75, 0.125], ["V", "4b", 0, 0.25, 0.375], ["O", "16h", 0, 0.065, 0.199]]}}, "values": {"volume_Å3_per_atom": 13.04, "density_g_per_cm3": 5.89, "band_gap_eV": 5.68, "least_direct_gap_eV": 5.68, "magnetic_order_without_4f_moments": "none"}, "measured": ["Measured at an unlisted temperature: a = 7.143 Å and c = 6.313 Å (Fuess and Kallel, Journal of Solid State Chemistry 5, 11, 1972; COD 1526060). The relaxed volume is 2.8% smaller. In the measured cell, the relaxed fractional coordinates put every atom within 0.03 Å of its measured place."], "notes_on_the_results": {"notes": ["Relaxed DyVO₄: space group I4_1/amd, 12 atoms in the primitive cell, 13.04 Å³ per atom, 5.89 g/cm³", "Neighbours: Dy has 8 O (4 at 2.30 and 4 at 2.42 Å) [distorted DyO₈ triangular dodecahedron]. V has 4 O at 1.69 Å [VO₄ tetrahedron, angles 100 to 114°]. O has 1 V at 1.69 Å and 2 Dy at 2.30 and 2.42 Å. The shortest Dy–V distance is 3.12 Å, Dy–Dy 3.87 Å and V–V 3.87 Å.", "Formation energy: −3.354 eV per atom, from hcp Dy (space group P6_3/mmc, with weak ferromagnetic 5d moments in r²SCAN0), bcc V (space group Im-3m) and O₂ molecules.", "Magnetism: no moments. Dy's 4f moment is left out, since its 4f electrons are held in the core.", "r²SCAN had relaxed the crystal to 13.25 Å³ per atom.", "Band gap (r²SCAN0): 5.68 eV, direct, at Γ. On this structure r²SCAN's gap is 3.47 eV, and direct."]}, "run_times": {"this_calculation": ["Our DFT code, r²SCAN single point, 4 runs (12 atoms): from 3 s (3×3×3 k-mesh) to 10 s (256 k-points) on 4 vCPUs, summing to 29 s.", "Our DFT code, r²SCAN relaxation (12 atoms, 4×4×4 k-mesh, 5 steps): 16 s on 4 vCPUs (AMD EPYC).", "Our DFT code, r²SCAN0 relaxation (12 atoms, 3×3×3 k-mesh, 6 steps): 3.2 min on 16 vCPUs (AMD EPYC).", "Our DFT code, r²SCAN single point with band energies, 3 runs (12 atoms, 4×4×4 k-mesh): from 4 s (bands at 10 k-points) to 7 s (bands at 60 k-points) on 4 vCPUs, summing to 17 s.", "Our DFT code, r²SCAN0 single point with band energies (12 atoms, 32 k-points, bands at 1 k-point): 19 s on 16 vCPUs (AMD EPYC).", "Together these used 60 vCPU-minutes."]}}